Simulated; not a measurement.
{"formula": "Zr6CoNi", "space_group": "Amm2", "property": "electric field gradients and quadrupole couplings", "method": {"name": "r²SCAN", "program": "our DFT code", "known_error": "In our tests on 74 crystals, 83 quadrupole couplings of various elements lay typically 10% from the measured ones, and within 25% four times in five, though small ones can be far off."}, "notes": ["The gradients are for atoms at rest. Vzz is the tensor's principal value of largest size. A coupling is the size of eQVzz/h, for the isotope's tabulated quadrupole moment Q (Stone, IAEA, INDC(NDS)-0833, 2021). A site's number counts its element's sites in the structure's order.", "The gradient at Ni is less sure than the known error says. In our repeats of gradients over 0.3 × 10²¹ V/m² that passed our other checks, our DFT code's and VASP's sizes differed by over a quarter at 17 of 48 sites of Ni and 12 of 44 of Ir, against 4% of all others.", "The remaining notes are on the crystal's structure and ground state.", "r²SCAN puts the magnetic metals Cr, Fe and Co too low in energy beside many of their compounds, so one that has been made can seem unstable, most of all where that element is among its competing phases."], "caution": "Some of these results are doubtful; see the notes after them.", "values": {"sites": {"Zr1": {"Vzz_1e21_V_per_m2": -3.4, "asymmetry": 0.43, "isotope": "91Zr", "quadrupole_coupling_size_MHz": 14.5, "highest_NQR_line_MHz": 4.2}, "Zr2": {"Vzz_1e21_V_per_m2": -3.66, "asymmetry": 0.76, "isotope": "91Zr", "quadrupole_coupling_size_MHz": 15.6, "highest_NQR_line_MHz": 4.28}, "Zr3": {"Vzz_1e21_V_per_m2": -2.67, "asymmetry": 0.26, "isotope": "91Zr", "quadrupole_coupling_size_MHz": 11.4, "highest_NQR_line_MHz": 3.37}, "Zr4": {"Vzz_1e21_V_per_m2": -2.9, "asymmetry": 0.3, "isotope": "91Zr", "quadrupole_coupling_size_MHz": 12.3, "highest_NQR_line_MHz": 3.63}, "Co": {"Vzz_1e21_V_per_m2": 6.36, "asymmetry": 0.1, "Vzz_axis": "along b", "isotope": "59Co", "quadrupole_coupling_size_MHz": 64.6, "highest_NQR_line_MHz": 13.8}, "Ni": {"Vzz_1e21_V_per_m2": 6.17, "asymmetry": 0.27, "isotope": "61Ni", "quadrupole_coupling_size_MHz": 24.2, "highest_NQR_line_MHz": 12.2}}}, "structure": {"cell": {"a": 9.123, "b": 3.227, "c": 10.765}, "sites": [["Zr", "2a", 0, 0, 0], ["Zr", "2b", 0.5, 0, 0.1657], ["Zr", "4c", 0.1939, 0, 0.7207], ["Zr", "4c", 0.3024, 0, 0.4531], ["Co", "2a", 0, 0, 0.3097], ["Ni", "2b", 0.5, 0, 0.8618]], "relaxed_in": "r²SCAN", "starting_structure": "a calculated one from the Open Quantum Materials Database"}, "ground_state": {"method": "r²SCAN", "program": "our DFT code", "energy_above_hull_meV_per_atom": 14, "magnetic_order": "none"}, "notes_on_the_results": {"notes": ["By Löwdin's projections, Co's d orbitals hold 7.93 electrons, and dxy + dx²−y² − (dxz + dyz)/2 − dz² is −0.01, with z along the axis of Vzz. These counts move charge from anions to cations, so they compare only between sites with like neighbours, and to about 0.03 electron. A positive imbalance makes Vzz more positive, but uneven p orbitals, which aren't counted, often outweigh it.", "At Zr1, Zr2, Zr3, Zr4 and Ni, a coarser mesh of k-points may change the gradient by up to a quarter, or by 0.04 × 10²¹ V/m² where it is small."]}, "run_times": {"this_property": ["Our DFT code, r²SCAN single point with electric field gradients, 2 runs (8 atoms): 21 s (1,176 k-points) and 36 s (2,520 k-points) on 16 vCPUs (AMD EPYC).", "Our DFT code, r²SCAN single point (8 atoms, 600 k-points): 56 s on 4 vCPUs (AMD EPYC).", "Together these used 19 vCPU-minutes."]}}